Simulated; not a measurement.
{"series": "A molecule breaks one of a surface atom's bonds (the etchant: Cl₂; the proton's relay: none; the atom's end groups: F₂; the atom's bonds to the solid: 2; the earlier steps: 1 × HF; the kind of bond: one to the solid)", "what_changes": "the surface and its site", "about": "These values are gathered from the members' own records, and the series may have further members that aren't given here. A pair of members is compared in the methods that have both. The methods disagree on it if two put it in opposite orders, each by more than any stated margin, and it's otherwise too close to tell if one is within that margin. Signs are counted likewise. A percentage is null where the mean size is within the margin. Agreement between methods doesn't show that they're right.", "quantities": [{"quantity": "the barrier from the lowest earlier minimum on the surface to the saddle, in eV", "methods_and_checks": ["Plane-wave PAW DFT on slabs in VASP 6.6.1, with no zero-point terms. A learned potential proposed the structures, r²SCAN+rVV10 converged them, and any other method is a single point on those. Where 17 saddles from the same search were set against experiments, mostly for small molecules on silicon and metals, r²SCAN+rVV10's energy from the gas was off by 0.38 eV on average (70% of their mean size), and too low in 16. Against seven measured activation energies of eliminations from silanes, halodisilanes and germanes in the gas, r²SCAN+rVV10 with zero-point terms was off by 0.18 eV on average (8%), and missed our mark on the changes between like reactions (0.28 eV off, or about 100% of their mean size). On those molecules ωB97M-V (7%) and CCSD(T) (5%) met our marks. The highest step of one atom's removal didn't predict the measured activation energies of eight whole etches of Si and SiO₂, and missed our mark. Three of those, all by halogens or their atoms, had a stage for which no path to a stable product was found, and the other five were off by 0.8 eV on average (about 80%). These checks, and any counts of repeated searches, are from calculations in our DFT code, another code. The quickest 26 of 28 steps that were searched afresh in both codes had the same sort of outcome, though in one a search found only a part of the path. Their r²SCAN+rVV10 barriers and other energies differed by a mean 0.018 eV (under 2%), and by at most 0.05 eV but for two reaction energies (0.13 and 0.28 eV), whose searches probably found different products. The other 2 weren't compared. RPBE has no dispersion term, so can put a state that dispersion binds, as it does a large adsorbed molecule, far too high. The methods' agreement is therefore also counted without it. A value “on a cluster” is a hybrid's on the slab, corrected to the named method on a cluster that is cut from it, and so isn't independent of that hybrid's."], "members": [{"member": "amorphous SiO₂ with 1.4 free OH per nm²; site 1; (*O)₂SiF₂; bond to *O (a back bond)", "note": "Its own record lists a doubt.", "r²SCAN+rVV10": 2.81, "HSE06-D3(BJ)": 3.08, "rev-vdW-DF2": 2.53, "RPBE": 2.72, "ωB97M-V on a cluster": 3.37}, {"member": "amorphous SiO₂ with 1.4 free OH per nm²; site 2; (*O)₂SiF₂; bond to *O (a back bond)", "note": "Its own record lists a doubt.", "r²SCAN+rVV10": 2.98, "CCSD(T) on a cluster": 3.63, "HSE06-D3(BJ)": 3.3, "rev-vdW-DF2": 2.78, "RPBE": 2.7, "ωB97M-V on a cluster": 3.65}, {"member": "amorphous SiO₂ with 4.1 OH per nm²; site 1; (*O)₂SiF₂; bond to *O (a back bond)", "note": "Its own record lists a doubt.", "r²SCAN+rVV10": 3.13, "CCSD(T) on a cluster": 3.58, "HSE06-D3(BJ)": 3.38, "rev-vdW-DF2": 3.08, "RPBE": 3.48, "ωB97M-V on a cluster": 3.41}, {"member": "amorphous SiO₂ with 4.1 OH per nm²; site 3; (*O)₂SiF₂; bond to *O (a back bond)", "note": "Its own record lists a doubt.", "r²SCAN+rVV10": 2.82, "CCSD(T) on a cluster": 3.46, "HSE06-D3(BJ)": 3.14, "rev-vdW-DF2": 2.66, "RPBE": 2.61, "ωB97M-V on a cluster": 3.48}, {"member": "α-cristobalite SiO₂(101) with 4.9 F per nm²; site 1; (*O)₂SiF₂; bond to *O (a back bond)", "note": "Its own record lists a doubt.", "r²SCAN+rVV10": 2.69, "CCSD(T) on a cluster": 3.34, "HSE06-D3(BJ)": 2.99, "rev-vdW-DF2": 2.43, "RPBE": 2.51, "ωB97M-V on a cluster": 3.36}, {"member": "α-cristobalite SiO₂(101) with 4.9 single silanols per nm²; site 1; (*O)₂SiF₂; bond to *O (a back bond)", "note": "Its value was withheld."}, {"member": "α-quartz SiO₂(10-10) with 7.6 vicinal silanols per nm²; site 1; (*O)₂SiF₂; bond to *O (a back bond)", "note": "Its own record lists a doubt.", "r²SCAN+rVV10": 3.08, "CCSD(T) on a cluster": 3.73, "HSE06-D3(BJ)": 3.39, "rev-vdW-DF2": 2.86, "RPBE": 2.95, "ωB97M-V on a cluster": 3.74}], "agreement": {"margin": 0.03, "all methods but RPBE and ωB97M-V on a cluster and CCSD(T) on a cluster": {"on_each_member's_sign": {"agree": 6, "disagree": 0}, "on_each_pair's_order": {"agree": 13, "disagree": 0, "too_close_to_tell": 2}}, "all methods": {"on_each_member's_sign": {"agree": 6, "disagree": 0}, "on_each_pair's_order": {"agree": 9, "disagree": 4, "too_close_to_tell": 2}}, "HSE06-D3(BJ) against r²SCAN+rVV10": {"on_each_member's_sign": {"agree": 6, "disagree": 0}, "on_each_pair's_order": {"agree": 13, "disagree": 0, "too_close_to_tell": 2}, "mean_difference": 0.295, "mean_absolute_difference_as_percent_of_the_mean_size": 10.1, "mean_absolute_difference_in_changes_between_members_as_percent_of_their_mean_size": 16.1}, "rev-vdW-DF2 against r²SCAN+rVV10": {"on_each_member's_sign": {"agree": 6, "disagree": 0}, "on_each_pair's_order": {"agree": 14, "disagree": 0, "too_close_to_tell": 1}, "mean_difference": -0.195, "mean_absolute_difference_as_percent_of_the_mean_size": 6.7, "mean_absolute_difference_in_changes_between_members_as_percent_of_their_mean_size": 46.4}, "RPBE against r²SCAN+rVV10": {"on_each_member's_sign": {"agree": 6, "disagree": 0}, "on_each_pair's_order": {"agree": 13, "disagree": 0, "too_close_to_tell": 2}, "mean_difference": -0.09, "mean_absolute_difference_as_percent_of_the_mean_size": 7.1, "mean_absolute_difference_in_changes_between_members_as_percent_of_their_mean_size": 112.3}, "ωB97M-V on a cluster against r²SCAN+rVV10": {"on_each_member's_sign": {"agree": 6, "disagree": 0}, "on_each_pair's_order": {"agree": 10, "disagree": 3, "too_close_to_tell": 2}, "mean_difference": 0.583, "mean_absolute_difference_as_percent_of_the_mean_size": 20.0, "mean_absolute_difference_in_changes_between_members_as_percent_of_their_mean_size": 71.9}, "CCSD(T) on a cluster against r²SCAN+rVV10": {"on_each_member's_sign": {"agree": 5, "disagree": 0}, "on_each_pair's_order": {"agree": 8, "disagree": 2}, "mean_difference": 0.608, "mean_absolute_difference_as_percent_of_the_mean_size": 20.7, "mean_absolute_difference_in_changes_between_members_as_percent_of_their_mean_size": 36.0}}}, {"quantity": "the largest rise on the whole way from the reactants to the products, any desorption included, in eV", "methods_and_checks": ["Plane-wave PAW DFT on slabs in VASP 6.6.1, with no zero-point terms. A learned potential proposed the structures, r²SCAN+rVV10 converged them, and any other method is a single point on those. Where 17 saddles from the same search were set against experiments, mostly for small molecules on silicon and metals, r²SCAN+rVV10's energy from the gas was off by 0.38 eV on average (70% of their mean size), and too low in 16. Against seven measured activation energies of eliminations from silanes, halodisilanes and germanes in the gas, r²SCAN+rVV10 with zero-point terms was off by 0.18 eV on average (8%), and missed our mark on the changes between like reactions (0.28 eV off, or about 100% of their mean size). On those molecules ωB97M-V (7%) and CCSD(T) (5%) met our marks. The highest step of one atom's removal didn't predict the measured activation energies of eight whole etches of Si and SiO₂, and missed our mark. Three of those, all by halogens or their atoms, had a stage for which no path to a stable product was found, and the other five were off by 0.8 eV on average (about 80%). These checks, and any counts of repeated searches, are from calculations in our DFT code, another code. The quickest 26 of 28 steps that were searched afresh in both codes had the same sort of outcome, though in one a search found only a part of the path. Their r²SCAN+rVV10 barriers and other energies differed by a mean 0.018 eV (under 2%), and by at most 0.05 eV but for two reaction energies (0.13 and 0.28 eV), whose searches probably found different products. The other 2 weren't compared. RPBE has no dispersion term, so can put a state that dispersion binds, as it does a large adsorbed molecule, far too high. The methods' agreement is therefore also counted without it. A value “on a cluster” is a hybrid's on the slab, corrected to the named method on a cluster that is cut from it, and so isn't independent of that hybrid's."], "members": [{"member": "amorphous SiO₂ with 1.4 free OH per nm²; site 1; (*O)₂SiF₂; bond to *O (a back bond)", "note": "Its own record lists a doubt.", "r²SCAN+rVV10": 2.81, "HSE06-D3(BJ)": 3.08, "rev-vdW-DF2": 2.53, "RPBE": 2.92, "ωB97M-V on a cluster": 3.37}, {"member": "amorphous SiO₂ with 1.4 free OH per nm²; site 2; (*O)₂SiF₂; bond to *O (a back bond)", "note": "Its own record lists a doubt.", "r²SCAN+rVV10": 2.98, "CCSD(T) on a cluster": 3.63, "HSE06-D3(BJ)": 3.3, "rev-vdW-DF2": 2.78, "RPBE": 2.87, "ωB97M-V on a cluster": 3.65}, {"member": "amorphous SiO₂ with 4.1 OH per nm²; site 1; (*O)₂SiF₂; bond to *O (a back bond)", "note": "Its own record lists a doubt.", "r²SCAN+rVV10": 3.13, "CCSD(T) on a cluster": 3.58, "HSE06-D3(BJ)": 3.38, "rev-vdW-DF2": 3.08, "RPBE": 3.58, "ωB97M-V on a cluster": 3.41}, {"member": "amorphous SiO₂ with 4.1 OH per nm²; site 3; (*O)₂SiF₂; bond to *O (a back bond)", "note": "Its own record lists a doubt.", "r²SCAN+rVV10": 2.82, "CCSD(T) on a cluster": 3.46, "HSE06-D3(BJ)": 3.14, "rev-vdW-DF2": 2.66, "RPBE": 2.72, "ωB97M-V on a cluster": 3.48}, {"member": "α-cristobalite SiO₂(101) with 4.9 F per nm²; site 1; (*O)₂SiF₂; bond to *O (a back bond)", "note": "Its own record lists a doubt.", "r²SCAN+rVV10": 2.69, "CCSD(T) on a cluster": 3.34, "HSE06-D3(BJ)": 2.99, "rev-vdW-DF2": 2.43, "RPBE": 2.68, "ωB97M-V on a cluster": 3.36}, {"member": "α-cristobalite SiO₂(101) with 4.9 single silanols per nm²; site 1; (*O)₂SiF₂; bond to *O (a back bond)", "note": "Its value was withheld."}, {"member": "α-quartz SiO₂(10-10) with 7.6 vicinal silanols per nm²; site 1; (*O)₂SiF₂; bond to *O (a back bond)", "note": "Its own record lists a doubt.", "r²SCAN+rVV10": 3.08, "CCSD(T) on a cluster": 3.73, "HSE06-D3(BJ)": 3.39, "rev-vdW-DF2": 2.86, "RPBE": 3.09, "ωB97M-V on a cluster": 3.74}], "agreement": {"margin": 0.03, "all methods but RPBE and ωB97M-V on a cluster and CCSD(T) on a cluster": {"on_each_member's_sign": {"agree": 6, "disagree": 0}, "on_each_pair's_order": {"agree": 13, "disagree": 0, "too_close_to_tell": 2}}, "all methods": {"on_each_member's_sign": {"agree": 6, "disagree": 0}, "on_each_pair's_order": {"agree": 9, "disagree": 5, "too_close_to_tell": 1}}, "HSE06-D3(BJ) against r²SCAN+rVV10": {"on_each_member's_sign": {"agree": 6, "disagree": 0}, "on_each_pair's_order": {"agree": 13, "disagree": 0, "too_close_to_tell": 2}, "mean_difference": 0.295, "mean_absolute_difference_as_percent_of_the_mean_size": 10.1, "mean_absolute_difference_in_changes_between_members_as_percent_of_their_mean_size": 16.1}, "rev-vdW-DF2 against r²SCAN+rVV10": {"on_each_member's_sign": {"agree": 6, "disagree": 0}, "on_each_pair's_order": {"agree": 14, "disagree": 0, "too_close_to_tell": 1}, "mean_difference": -0.195, "mean_absolute_difference_as_percent_of_the_mean_size": 6.7, "mean_absolute_difference_in_changes_between_members_as_percent_of_their_mean_size": 46.4}, "RPBE against r²SCAN+rVV10": {"on_each_member's_sign": {"agree": 6, "disagree": 0}, "on_each_pair's_order": {"agree": 13, "disagree": 1, "too_close_to_tell": 1}, "mean_difference": 0.0583, "mean_absolute_difference_as_percent_of_the_mean_size": 4.5, "mean_absolute_difference_in_changes_between_members_as_percent_of_their_mean_size": 108.8}, "ωB97M-V on a cluster against r²SCAN+rVV10": {"on_each_member's_sign": {"agree": 6, "disagree": 0}, "on_each_pair's_order": {"agree": 10, "disagree": 3, "too_close_to_tell": 2}, "mean_difference": 0.583, "mean_absolute_difference_as_percent_of_the_mean_size": 20.0, "mean_absolute_difference_in_changes_between_members_as_percent_of_their_mean_size": 71.9}, "CCSD(T) on a cluster against r²SCAN+rVV10": {"on_each_member's_sign": {"agree": 5, "disagree": 0}, "on_each_pair's_order": {"agree": 8, "disagree": 2}, "mean_difference": 0.608, "mean_absolute_difference_as_percent_of_the_mean_size": 20.7, "mean_absolute_difference_in_changes_between_members_as_percent_of_their_mean_size": 36.0}}}, {"quantity": "the saddle's energy from the gas, in eV", "methods_and_checks": ["Plane-wave PAW DFT on slabs in VASP 6.6.1, with no zero-point terms. A learned potential proposed the structures, r²SCAN+rVV10 converged them, and any other method is a single point on those. Where 17 saddles from the same search were set against experiments, mostly for small molecules on silicon and metals, r²SCAN+rVV10's energy from the gas was off by 0.38 eV on average (70% of their mean size), and too low in 16. Against seven measured activation energies of eliminations from silanes, halodisilanes and germanes in the gas, r²SCAN+rVV10 with zero-point terms was off by 0.18 eV on average (8%), and missed our mark on the changes between like reactions (0.28 eV off, or about 100% of their mean size). On those molecules ωB97M-V (7%) and CCSD(T) (5%) met our marks. The highest step of one atom's removal didn't predict the measured activation energies of eight whole etches of Si and SiO₂, and missed our mark. Three of those, all by halogens or their atoms, had a stage for which no path to a stable product was found, and the other five were off by 0.8 eV on average (about 80%). These checks, and any counts of repeated searches, are from calculations in our DFT code, another code. The quickest 26 of 28 steps that were searched afresh in both codes had the same sort of outcome, though in one a search found only a part of the path. Their r²SCAN+rVV10 barriers and other energies differed by a mean 0.018 eV (under 2%), and by at most 0.05 eV but for two reaction energies (0.13 and 0.28 eV), whose searches probably found different products. The other 2 weren't compared. RPBE has no dispersion term, so can put a state that dispersion binds, as it does a large adsorbed molecule, far too high. The methods' agreement is therefore also counted without it. A value “on a cluster” is a hybrid's on the slab, corrected to the named method on a cluster that is cut from it, and so isn't independent of that hybrid's."], "members": [{"member": "amorphous SiO₂ with 1.4 free OH per nm²; site 1; (*O)₂SiF₂; bond to *O (a back bond)", "note": "Its own record lists a doubt.", "r²SCAN+rVV10": 2.43, "HSE06-D3(BJ)": 2.71, "rev-vdW-DF2": 2.18, "RPBE": 2.92, "ωB97M-V on a cluster": 3.01}, {"member": "amorphous SiO₂ with 1.4 free OH per nm²; site 2; (*O)₂SiF₂; bond to *O (a back bond)", "note": "Its own record lists a doubt.", "r²SCAN+rVV10": 2.6, "CCSD(T) on a cluster": 3.24, "HSE06-D3(BJ)": 2.89, "rev-vdW-DF2": 2.42, "RPBE": 2.87, "ωB97M-V on a cluster": 3.26}, {"member": "amorphous SiO₂ with 4.1 OH per nm²; site 1; (*O)₂SiF₂; bond to *O (a back bond)", "note": "Its own record lists a doubt.", "r²SCAN+rVV10": 2.66, "CCSD(T) on a cluster": 3.11, "HSE06-D3(BJ)": 2.91, "rev-vdW-DF2": 2.62, "RPBE": 3.58, "ωB97M-V on a cluster": 2.95}, {"member": "amorphous SiO₂ with 4.1 OH per nm²; site 3; (*O)₂SiF₂; bond to *O (a back bond)", "note": "Its own record lists a doubt.", "r²SCAN+rVV10": 2.46, "CCSD(T) on a cluster": 3.13, "HSE06-D3(BJ)": 2.78, "rev-vdW-DF2": 2.32, "RPBE": 2.72, "ωB97M-V on a cluster": 3.14}, {"member": "α-cristobalite SiO₂(101) with 4.9 F per nm²; site 1; (*O)₂SiF₂; bond to *O (a back bond)", "note": "Its own record lists a doubt.", "r²SCAN+rVV10": 2.41, "CCSD(T) on a cluster": 3.07, "HSE06-D3(BJ)": 2.72, "rev-vdW-DF2": 2.2, "RPBE": 2.68, "ωB97M-V on a cluster": 3.1}, {"member": "α-cristobalite SiO₂(101) with 4.9 single silanols per nm²; site 1; (*O)₂SiF₂; bond to *O (a back bond)", "note": "Its value was withheld."}, {"member": "α-quartz SiO₂(10-10) with 7.6 vicinal silanols per nm²; site 1; (*O)₂SiF₂; bond to *O (a back bond)", "note": "Its own record lists a doubt.", "r²SCAN+rVV10": 2.7, "CCSD(T) on a cluster": 3.4, "HSE06-D3(BJ)": 3.06, "rev-vdW-DF2": 2.52, "RPBE": 3.09, "ωB97M-V on a cluster": 3.42}], "agreement": {"margin": 0.03, "all methods but RPBE and ωB97M-V on a cluster and CCSD(T) on a cluster": {"on_each_member's_sign": {"agree": 6, "disagree": 0}, "on_each_pair's_order": {"agree": 11, "disagree": 1, "too_close_to_tell": 3}}, "all methods": {"on_each_member's_sign": {"agree": 6, "disagree": 0}, "on_each_pair's_order": {"agree": 7, "disagree": 8}}, "HSE06-D3(BJ) against r²SCAN+rVV10": {"on_each_member's_sign": {"agree": 6, "disagree": 0}, "on_each_pair's_order": {"agree": 12, "disagree": 0, "too_close_to_tell": 3}, "mean_difference": 0.302, "mean_absolute_difference_as_percent_of_the_mean_size": 11.9, "mean_absolute_difference_in_changes_between_members_as_percent_of_their_mean_size": 30.3}, "rev-vdW-DF2 against r²SCAN+rVV10": {"on_each_member's_sign": {"agree": 6, "disagree": 0}, "on_each_pair's_order": {"agree": 12, "disagree": 1, "too_close_to_tell": 2}, "mean_difference": -0.167, "mean_absolute_difference_as_percent_of_the_mean_size": 6.6, "mean_absolute_difference_in_changes_between_members_as_percent_of_their_mean_size": 55.3}, "RPBE against r²SCAN+rVV10": {"on_each_member's_sign": {"agree": 6, "disagree": 0}, "on_each_pair's_order": {"agree": 11, "disagree": 2, "too_close_to_tell": 2}, "mean_difference": 0.433, "mean_absolute_difference_as_percent_of_the_mean_size": 17.0, "mean_absolute_difference_in_changes_between_members_as_percent_of_their_mean_size": 178.9}, "ωB97M-V on a cluster against r²SCAN+rVV10": {"on_each_member's_sign": {"agree": 6, "disagree": 0}, "on_each_pair's_order": {"agree": 9, "disagree": 4, "too_close_to_tell": 2}, "mean_difference": 0.603, "mean_absolute_difference_as_percent_of_the_mean_size": 23.7, "mean_absolute_difference_in_changes_between_members_as_percent_of_their_mean_size": 109.6}, "CCSD(T) on a cluster against r²SCAN+rVV10": {"on_each_member's_sign": {"agree": 5, "disagree": 0}, "on_each_pair's_order": {"agree": 8, "disagree": 1, "too_close_to_tell": 1}, "mean_difference": 0.624, "mean_absolute_difference_as_percent_of_the_mean_size": 24.3, "mean_absolute_difference_in_changes_between_members_as_percent_of_their_mean_size": 67.9}}}, {"quantity": "the adsorption energy, in eV", "methods_and_checks": ["Plane-wave PAW DFT on slabs in VASP 6.6.1, with no zero-point terms. A learned potential proposed the structures, r²SCAN+rVV10 converged them, and any other method is a single point on those. Where 17 saddles from the same search were set against experiments, mostly for small molecules on silicon and metals, r²SCAN+rVV10's energy from the gas was off by 0.38 eV on average (70% of their mean size), and too low in 16. Against seven measured activation energies of eliminations from silanes, halodisilanes and germanes in the gas, r²SCAN+rVV10 with zero-point terms was off by 0.18 eV on average (8%), and missed our mark on the changes between like reactions (0.28 eV off, or about 100% of their mean size). On those molecules ωB97M-V (7%) and CCSD(T) (5%) met our marks. The highest step of one atom's removal didn't predict the measured activation energies of eight whole etches of Si and SiO₂, and missed our mark. Three of those, all by halogens or their atoms, had a stage for which no path to a stable product was found, and the other five were off by 0.8 eV on average (about 80%). These checks, and any counts of repeated searches, are from calculations in our DFT code, another code. The quickest 26 of 28 steps that were searched afresh in both codes had the same sort of outcome, though in one a search found only a part of the path. Their r²SCAN+rVV10 barriers and other energies differed by a mean 0.018 eV (under 2%), and by at most 0.05 eV but for two reaction energies (0.13 and 0.28 eV), whose searches probably found different products. The other 2 weren't compared. RPBE has no dispersion term, so can put a state that dispersion binds, as it does a large adsorbed molecule, far too high. The methods' agreement is therefore also counted without it. A value “on a cluster” is a hybrid's on the slab, corrected to the named method on a cluster that is cut from it, and so isn't independent of that hybrid's."], "members": [{"member": "amorphous SiO₂ with 1.4 free OH per nm²; site 1; (*O)₂SiF₂; bond to *O (a back bond)", "note": "Its own record lists a doubt.", "r²SCAN+rVV10": -0.38, "HSE06-D3(BJ)": -0.38, "rev-vdW-DF2": -0.35, "RPBE": 0.2, "ωB97M-V on a cluster": -0.36}, {"member": "amorphous SiO₂ with 1.4 free OH per nm²; site 2; (*O)₂SiF₂; bond to *O (a back bond)", "note": "Its own record lists a doubt.", "r²SCAN+rVV10": -0.38, "CCSD(T) on a cluster": -0.39, "HSE06-D3(BJ)": -0.4, "rev-vdW-DF2": -0.35, "RPBE": 0.17, "ωB97M-V on a cluster": -0.39}, {"member": "amorphous SiO₂ with 4.1 OH per nm²; site 1; (*O)₂SiF₂; bond to *O (a back bond)", "note": "Its own record lists a doubt.", "r²SCAN+rVV10": -0.47, "CCSD(T) on a cluster": -0.47, "HSE06-D3(BJ)": -0.48, "rev-vdW-DF2": -0.46, "RPBE": 0.11, "ωB97M-V on a cluster": -0.47}, {"member": "amorphous SiO₂ with 4.1 OH per nm²; site 3; (*O)₂SiF₂; bond to *O (a back bond)", "note": "Its own record lists a doubt.", "r²SCAN+rVV10": -0.36, "CCSD(T) on a cluster": -0.34, "HSE06-D3(BJ)": -0.36, "rev-vdW-DF2": -0.34, "RPBE": 0.1, "ωB97M-V on a cluster": -0.34}, {"member": "α-cristobalite SiO₂(101) with 4.9 F per nm²; site 1; (*O)₂SiF₂; bond to *O (a back bond)", "note": "Its own record lists a doubt.", "r²SCAN+rVV10": -0.28, "CCSD(T) on a cluster": -0.26, "HSE06-D3(BJ)": -0.27, "rev-vdW-DF2": -0.23, "RPBE": 0.17, "ωB97M-V on a cluster": -0.26}, {"member": "α-cristobalite SiO₂(101) with 4.9 single silanols per nm²; site 1; (*O)₂SiF₂; bond to *O (a back bond)", "note": "Its own record lists a doubt.", "r²SCAN+rVV10": -0.38, "CCSD(T) on a cluster": -0.33, "HSE06-D3(BJ)": -0.35, "rev-vdW-DF2": -0.35, "RPBE": 0.08, "ωB97M-V on a cluster": -0.34}, {"member": "α-quartz SiO₂(10-10) with 7.6 vicinal silanols per nm²; site 1; (*O)₂SiF₂; bond to *O (a back bond)", "note": "Its own record lists a doubt.", "r²SCAN+rVV10": -0.38, "CCSD(T) on a cluster": -0.33, "HSE06-D3(BJ)": -0.33, "rev-vdW-DF2": -0.34, "RPBE": 0.14, "ωB97M-V on a cluster": -0.32}], "agreement": {"margin": 0.03, "all methods but RPBE and ωB97M-V on a cluster and CCSD(T) on a cluster": {"on_each_member's_sign": {"agree": 7, "disagree": 0}, "on_each_pair's_order": {"agree": 11, "disagree": 0, "too_close_to_tell": 10}}, "all methods": {"on_each_member's_sign": {"agree": 0, "disagree": 7}, "on_each_pair's_order": {"agree": 5, "disagree": 3, "too_close_to_tell": 13}}, "HSE06-D3(BJ) against r²SCAN+rVV10": {"on_each_member's_sign": {"agree": 7, "disagree": 0}, "on_each_pair's_order": {"agree": 11, "disagree": 0, "too_close_to_tell": 10}, "mean_difference": 0.00857, "mean_absolute_difference_as_percent_of_the_mean_size": 4.6, "mean_absolute_difference_in_changes_between_members_as_percent_of_their_mean_size": 49.2}, "rev-vdW-DF2 against r²SCAN+rVV10": {"on_each_member's_sign": {"agree": 7, "disagree": 0}, "on_each_pair's_order": {"agree": 11, "disagree": 0, "too_close_to_tell": 10}, "mean_difference": 0.03, "mean_absolute_difference_as_percent_of_the_mean_size": 8.0, "mean_absolute_difference_in_changes_between_members_as_percent_of_their_mean_size": 26.2}, "RPBE against r²SCAN+rVV10": {"on_each_member's_sign": {"agree": 0, "disagree": 7}, "on_each_pair's_order": {"agree": 5, "disagree": 0, "too_close_to_tell": 16}, "mean_difference": 0.514, "mean_absolute_difference_as_percent_of_the_mean_size": 136.9, "mean_absolute_difference_in_changes_between_members_as_percent_of_their_mean_size": 118.0}, "ωB97M-V on a cluster against r²SCAN+rVV10": {"on_each_member's_sign": {"agree": 7, "disagree": 0}, "on_each_pair's_order": {"agree": 11, "disagree": 0, "too_close_to_tell": 10}, "mean_difference": 0.0214, "mean_absolute_difference_as_percent_of_the_mean_size": 6.5, "mean_absolute_difference_in_changes_between_members_as_percent_of_their_mean_size": 47.5}, "CCSD(T) on a cluster against r²SCAN+rVV10": {"on_each_member's_sign": {"agree": 6, "disagree": 0}, "on_each_pair's_order": {"agree": 9, "disagree": 0, "too_close_to_tell": 6}, "mean_difference": 0.0217, "mean_absolute_difference_as_percent_of_the_mean_size": 6.7, "mean_absolute_difference_in_changes_between_members_as_percent_of_their_mean_size": 44.6}}}, {"quantity": "the reaction energy, in eV", "methods_and_checks": ["Plane-wave PAW DFT on slabs in VASP 6.6.1, with no zero-point terms. A learned potential proposed the structures, r²SCAN+rVV10 converged them, and any other method is a single point on those. Where 17 saddles from the same search were set against experiments, mostly for small molecules on silicon and metals, r²SCAN+rVV10's energy from the gas was off by 0.38 eV on average (70% of their mean size), and too low in 16. Against seven measured activation energies of eliminations from silanes, halodisilanes and germanes in the gas, r²SCAN+rVV10 with zero-point terms was off by 0.18 eV on average (8%), and missed our mark on the changes between like reactions (0.28 eV off, or about 100% of their mean size). On those molecules ωB97M-V (7%) and CCSD(T) (5%) met our marks. The highest step of one atom's removal didn't predict the measured activation energies of eight whole etches of Si and SiO₂, and missed our mark. Three of those, all by halogens or their atoms, had a stage for which no path to a stable product was found, and the other five were off by 0.8 eV on average (about 80%). These checks, and any counts of repeated searches, are from calculations in our DFT code, another code. The quickest 26 of 28 steps that were searched afresh in both codes had the same sort of outcome, though in one a search found only a part of the path. Their r²SCAN+rVV10 barriers and other energies differed by a mean 0.018 eV (under 2%), and by at most 0.05 eV but for two reaction energies (0.13 and 0.28 eV), whose searches probably found different products. The other 2 weren't compared. RPBE has no dispersion term, so can put a state that dispersion binds, as it does a large adsorbed molecule, far too high. The methods' agreement is therefore also counted without it. A value “on a cluster” is a hybrid's on the slab, corrected to the named method on a cluster that is cut from it, and so isn't independent of that hybrid's."], "members": [{"member": "amorphous SiO₂ with 1.4 free OH per nm²; site 1; (*O)₂SiF₂; bond to *O (a back bond)", "note": "Its own record lists a doubt.", "r²SCAN+rVV10": 0.53, "HSE06-D3(BJ)": 0.51, "rev-vdW-DF2": 0.46, "RPBE": 1.0, "ωB97M-V on a cluster": 0.53}, {"member": "amorphous SiO₂ with 1.4 free OH per nm²; site 2; (*O)₂SiF₂; bond to *O (a back bond)", "note": "Its own record lists a doubt. It's to the lowest product found. The path's own is +1.28 eV in r²SCAN+rVV10. r²SCAN+rVV10 chose that product, and in RPBE the record's other one is lower.", "r²SCAN+rVV10": 1.19, "HSE06-D3(BJ)": 1.18, "rev-vdW-DF2": 1.15}, {"member": "amorphous SiO₂ with 4.1 OH per nm²; site 1; (*O)₂SiF₂; bond to *O (a back bond)", "note": "Its own record lists a doubt. It's to the lowest product found. The path's own is +1.12 eV in r²SCAN+rVV10.", "r²SCAN+rVV10": 0.96, "HSE06-D3(BJ)": 0.97, "rev-vdW-DF2": 0.93, "RPBE": 1.28}, {"member": "amorphous SiO₂ with 4.1 OH per nm²; site 3; (*O)₂SiF₂; bond to *O (a back bond)", "note": "Its own record lists a doubt. It's to the lowest product found. The path's own is +0.95 eV in r²SCAN+rVV10. r²SCAN+rVV10 chose that product, and in RPBE the record's other one is lower.", "r²SCAN+rVV10": 0.69, "HSE06-D3(BJ)": 0.79, "rev-vdW-DF2": 0.71}, {"member": "α-cristobalite SiO₂(101) with 4.9 F per nm²; site 1; (*O)₂SiF₂; bond to *O (a back bond)", "note": "Its own record lists a doubt. It's to the lowest product found. The path's own is +0.99 eV in r²SCAN+rVV10.", "r²SCAN+rVV10": 0.94, "HSE06-D3(BJ)": 1.06, "rev-vdW-DF2": 0.95, "RPBE": 1.52}, {"member": "α-cristobalite SiO₂(101) with 4.9 single silanols per nm²; site 1; (*O)₂SiF₂; bond to *O (a back bond)", "note": "Its own record lists a doubt. It's to the lowest product found, which is at another bond or site than the path. The path's own is +1.25 eV in r²SCAN+rVV10.", "r²SCAN+rVV10": 1.14, "HSE06-D3(BJ)": 1.22, "rev-vdW-DF2": 1.14, "RPBE": 1.74}, {"member": "α-quartz SiO₂(10-10) with 7.6 vicinal silanols per nm²; site 1; (*O)₂SiF₂; bond to *O (a back bond)", "note": "Its own record lists a doubt. It's to the lowest product found. The path's own is +1.93 eV in r²SCAN+rVV10.", "r²SCAN+rVV10": 1.64, "HSE06-D3(BJ)": 1.75, "rev-vdW-DF2": 1.59, "RPBE": 2.15}]}]}